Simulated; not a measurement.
{"formula": "SrPd2GeSi", "space_group": "P4/nmm", "property": "relaxed structure and formation energy", "method": {"name": "r²SCAN", "program": "dft", "known_error": "On alloys and other crystals with few anions or none in our tests, it missed measured formation enthalpies by 0.05 eV per atom and volumes by 1.5% on average. Its competing phases and elements may have used any of our builds. Put on one zero, their energies agreed within 0.13 meV per atom in nine of ten, but about one magnetic run in fifty ended in another state."}, "notes": ["A learned potential took the relaxation's first steps, and DFT finished it. No distortion of lower symmetry was looked for, except any that an order of spins or orbitals brings, so the crystal may be unstable against one.", "The hull is built from a list of measured and predicted phases of these elements, in the same method. Most of those were relaxed by a learned potential and then loosely by DFT, which in a few left the potential's cell as it was.", "In our tests the cohesive energies of 22 transition metals missed by 0.4 eV per atom on average, and a compound carries its elements' errors in proportion.", "The states at the Fermi level are averaged over about 0.1 eV.", "A label such as Pd1 counts that element's sites, in the structure's order.", "Our list of phases has no other structure of this formula, so none was compared."], "values": {"formation_energy_eV_per_atom": -0.728, "energy_above_hull_meV_per_atom": 24, "cohesive_energy_eV_per_atom": 4.44, "band_gap_eV": 0.0, "states_at_fermi_level_per_eV_per_atom": 0.46, "unenhanced_sommerfeld_coefficient_mJ_per_K2_per_mol_of_atoms": 1.08, "density_g_per_cm3": 6.97, "volume_Å3_per_atom": 19.12, "magnetic_order": "none", "dimensions_of_bonding": 3, "is_polar": false, "nearest_neighbours_Å": {"Pd–Si": 2.47, "Pd–Ge": 2.58, "Sr–Pd": 3.28}, "neighbours": {"Sr": "8 Pd (4 at 3.28 and 4 at 3.34 Å), 4 Ge at 3.32 Å and 4 Si at 3.37 Å [1 more Si at 3.71 Å]", "Pd1": "4 Si at 2.48 Å, 4 Pd at 3.08 Å and 4 Sr at 3.34 Å", "Pd2": "1 Si at 2.47 Å, 4 Ge at 2.58 Å and 4 Sr at 3.28 Å", "Ge": "4 Pd at 2.58 Å, 4 Ge at 3.08 Å and 4 Sr at 3.32 Å [distorted cuboctahedron]", "Si": "5 Pd (1 at 2.47 and 4 at 2.48 Å) and 4 Sr at 3.37 Å [1 more Sr at 3.71 Å]"}, "shortest_distances_of_other_pairs_Å": {"Si–Si": 3.88}, "lowest_mixture_of_other_formulas": [{"formula": "Sr2Pd5Si4", "space_group": "Cmce", "share_of_atoms": 0.44, "formation_energy_eV_per_atom": -0.78, "structure_is_by_analogy": true}, {"formula": "Sr2PdGe3", "space_group": "Fmmm", "share_of_atoms": 0.24, "formation_energy_eV_per_atom": -0.753, "structure_is_from": "Alexandria"}, {"formula": "SrPd2Ge2", "space_group": "I4/mmm", "share_of_atoms": 0.2, "formation_energy_eV_per_atom": -0.731, "structure_is_from": "the Materials Project"}, {"formula": "Pd2Si", "space_group": "P-62m", "share_of_atoms": 0.12, "formation_energy_eV_per_atom": -0.683, "structure_is_from": "the Materials Project"}], "energy_above_that_mixture_meV_per_atom": 24}, "structure": {"origin_choice": 2, "cell": {"a": 4.358, "c": 10.067}, "sites": [["Sr", "2c", 0.25, 0.25, 0.2517], ["Pd", "2a", 0.75, 0.25, 0], ["Pd", "2c", 0.25, 0.25, 0.6379], ["Ge", "2b", 0.75, 0.25, 0.5], ["Si", "2c", 0.25, 0.25, 0.8833]], "relaxed_in": "r²SCAN", "before_relaxation": {"source": "a calculated one from the Open Quantum Materials Database", "space_group": "P4/nmm", "origin_choice": 2, "cell": {"a": 4.414, "c": 10.098}, "sites": [["Sr", "2c", 0.25, 0.25, 0.2517], ["Pd", "2a", 0.75, 0.25, 0], ["Pd", "2c", 0.25, 0.25, 0.6367], ["Ge", "2b", 0.75, 0.25, 0.5], ["Si", "2c", 0.25, 0.25, 0.8813]]}}, "notes_on_the_results": {"notes": ["The formation energy is relative to fcc Sr (ferromagnetic in r²SCAN, unlike the real metal; the moments lower that metal by about 8 meV per Sr atom), fcc Pd (ferromagnetic in r²SCAN, unlike the real metal; the moments lower that metal by about 10 meV per Pd atom), diamond Ge and diamond Si.", "No lower state came from starting with parallel spins."]}, "run_times": {"relaxation_and_ground_state": ["The learned potential PET-MAD, first guess at the structure, which DFT may not use (10 atoms): 12 s on 4 vCPUs (AMD EPYC).", "r²SCAN single point, 5 runs (10 atoms): from 11 s (192 k-points, light settings) to 20 s (486 k-points) on 4 vCPUs (AMD EPYC), summing to 79 s.", "r²SCAN relaxation (10 atoms, 196 k-points, 6 steps): 23 s on 4 vCPUs (AMD EPYC).", "r²SCAN relaxation (10 atoms, 486 k-points, 5 steps): 16 s on 16 vCPUs (AMD EPYC).", "r²SCAN single point with band energies (10 atoms, 256 k-points, bands at 126 k-points): 11 s on 16 vCPUs (AMD EPYC).", "Together these used 15 vCPU-minutes."]}}